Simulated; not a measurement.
{"formula": "BaCa2S3", "space_group": "P-3m1", "property": "relaxed structure and formation energy", "method": {"name": "r²SCAN+rVV10", "program": "dft"}, "notes": ["A learned potential took the relaxation's first steps, and DFT finished it. No distortion of lower symmetry was looked for, except any that an order of spins or orbitals brings, so the crystal may be unstable against one.", "The hull is built from a list of measured and predicted phases of these elements, in the same method. Most of those were relaxed by a learned potential and then loosely by DFT, which in a few left the potential's cell as it was.", "A label such as S1 counts that element's sites, in the structure's order.", "The formation energy is relative to bcc Ba, fcc Ca and orthorhombic S₈.", "Our list of phases has no other structure of this formula, so none was compared.", "The gap in r²SCAN+rVV10 is typically 20 to 30% too narrow, by our tests."], "structure": {"cell": {"a": 4.168, "c": 10.311}, "sites": [["Ba", "1a", 0, 0, 0], ["Ca", "2d", "1/3", "2/3", 0.3456], ["S", "1b", 0, 0, 0.5], ["S", "2d", "1/3", "2/3", 0.8081]], "relaxed_in": "r²SCAN+rVV10", "before_relaxation": {"source": "a calculated one from the Open Quantum Materials Database", "space_group": "P-3m1", "cell": {"a": 4.2, "c": 10.346}, "sites": [["Ba", "1a", 0, 0, 0], ["Ca", "2d", "1/3", "2/3", 0.3461], ["S", "1b", 0, 0, 0.5], ["S", "2d", "1/3", "2/3", 0.8072]]}}, "values": {"formation_energy_eV_per_atom": -2.427, "energy_above_hull_meV_per_atom": 46, "cohesive_energy_eV_per_atom": 5.07, "band_gap_eV": 2.39, "gap_is_direct": false, "least_direct_gap_eV": 2.94, "density_g_per_cm3": 3.36, "volume_Å3_per_atom": 25.86, "magnetic_order": "none", "dimensions_of_bonding": 3, "is_polar": false, "nearest_neighbours_Å": {"Ca–S": 2.88, "Ba–S": 3.12}, "neighbours": {"Ba": "6 S at 3.12 Å [BaS₆ octahedron, angles 84 to 96°]", "Ca": "6 S (3 at 2.88 and 3 at 2.89 Å) [CaS₆ octahedron]", "S1": "6 Ca at 2.89 Å", "S2": "3 Ca at 2.88 Å and 3 Ba at 3.12 Å"}, "shortest_distances_of_other_pairs_Å": {"Ca–Ca": 3.99}, "lowest_mixture_of_other_formulas": [{"formula": "CaS", "space_group": "Fm-3m", "share_of_atoms": 0.667, "formation_energy_eV_per_atom": -2.485, "structure_is_from": "the Materials Project"}, {"formula": "BaS", "space_group": "Fm-3m", "share_of_atoms": 0.333, "formation_energy_eV_per_atom": -2.448, "structure_is_from": "the Materials Project"}], "energy_above_that_mixture_meV_per_atom": 46}, "notes_on_the_results": {"notes": ["Through its 6 S, Ba shares edges with 6 Ba and 6 Ca, and corners with 6 Ca. Through its 6 S, Ca shares edges with 3 Ba and 9 Ca, and corners with 3 Ba and 3 Ca (Ca–S–Ca 180°).", "No moments survive from a start with parallel spins.", "The band gap is indirect, from Γ to M. The least direct gap lies at M."], "on_the_method": {"known_error": "On compounds with a large volume per atom in our tests, it missed measured formation enthalpies by 0.06 eV per atom and volumes by 1.7% on average. Its competing phases and elements may have used any of our builds. Put on one zero, their energies agreed within 0.13 meV per atom in nine of ten, but about one magnetic run in fifty ended in another state."}}, "run_times": {"relaxation_and_ground_state": ["The learned potential PET-MAD, first guess at the structure, which DFT may not use (6 atoms): 13 s on 4 vCPUs (AMD EPYC).", "r²SCAN+rVV10 single point, 2 runs (6 atoms): 7 s (243 k-points) and 8 s (72 k-points, spin-polarised) on 4 vCPUs (AMD EPYC).", "r²SCAN+rVV10 relaxation (6 atoms, 72 k-points, 5 steps): 8 s on 4 vCPUs (AMD EPYC).", "r²SCAN+rVV10 single point with band energies, 2 runs (6 atoms, 72 k-points): 5 s (bands at 11 k-points) and 8 s (bands at 58 k-points) on 4 vCPUs (AMD EPYC).", "Together these used 3.3 vCPU-minutes."]}}